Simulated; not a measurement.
{"formula": "La4CoInSb", "space_group": "Cmcm", "property": "relaxed structure and formation energy", "method": {"name": "r²SCAN", "program": "dft", "known_error": "On alloys and other crystals with few anions or none in our tests, it missed measured formation enthalpies by 0.05 eV per atom and volumes by 1.5% on average. Its competing phases and elements may have used any of our builds. Put on one zero, their energies agreed within 0.13 meV per atom in nine of ten, but about one magnetic run in fifty ended in another state."}, "notes": ["A learned potential took the relaxation's first steps, and DFT finished it. No distortion of lower symmetry was looked for, except any that an order of spins or orbitals brings, so the crystal may be unstable against one.", "The values with spin–orbit coupling rest on a further run, with no atom moved. All the others leave it out.", "The hull is built from a list of measured and predicted phases of these elements, in the same method. Most of those were relaxed by a learned potential and then loosely by DFT, which in a few left the potential's cell as it was.", "In our tests the cohesive energies of 22 transition metals missed by 0.4 eV per atom on average, and a compound carries its elements' errors in proportion.", "The states at the Fermi level are averaged over about 0.1 eV.", "A label such as La1 counts that element's sites, in the structure's order.", "Our list of phases has no other structure of this formula, so none was compared.", "r²SCAN puts the magnetic metals Cr, Fe and Co too low in energy beside many of their compounds, so one that has been made can seem unstable, most of all where that element is among its competing phases. In our tests, the formation energies of CoSb, Co₂P, Zr₂Co, HfCo₂, FeGe, FeSi and Cr₃Si lay about 0.1 to 0.2 eV per atom above measured ones, but those of Pt's alloys with Cr or Fe (CrPt₃, FePt, FePt₃ and Fe₃Pt) lay about as far below."], "values": {"formation_energy_eV_per_atom": -0.627, "energy_above_hull_meV_per_atom": 57, "cohesive_energy_eV_per_atom": 4.25, "band_gap_eV": 0.0, "states_at_fermi_level_per_eV_per_atom": 0.65, "unenhanced_sommerfeld_coefficient_mJ_per_K2_per_mol_of_atoms": 1.52, "density_g_per_cm3": 6.38, "volume_Å3_per_atom": 31.64, "magnetic_order": "none", "formation_energy_with_spin_orbit_eV_per_atom": -0.629, "band_gap_with_spin_orbit_eV": 0.0, "states_at_fermi_level_with_spin_orbit_per_eV_per_atom": 0.64, "dimensions_of_bonding": 3, "is_polar": false, "nearest_neighbours_Å": {"La–Co": 2.51, "La–In": 3.27, "La–Sb": 3.29}, "neighbours": {"La1": "1 Co at 3.08 Å, 3 In (1 at 3.27 and 2 at 3.59 Å), 2 Sb at 3.60 Å and 4 La at 3.98 Å", "La2": "1 Co at 3.07 Å, 3 Sb (1 at 3.29 and 2 at 3.59 Å), 2 In at 3.60 Å and 4 La at 3.95 Å", "La3": "2 Co at 2.51 Å (180° apart), 2 In at 3.51 Å, 2 Sb at 3.53 Å and 8 La at 3.54 to 3.98 Å", "Co": "6 La (4 at 2.51, 1 at 3.07 and 1 at 3.08 Å) [octahedron, uneven bonds]", "In": "9 La at 3.27 to 3.60 Å", "Sb": "9 La at 3.29 to 3.60 Å"}, "lowest_mixture_of_other_formulas": [{"formula": "La5CoSb2", "space_group": "Pbam", "share_of_atoms": 0.508, "formation_energy_eV_per_atom": -0.841, "structure_is_by_analogy": true}, {"formula": "La5In3", "space_group": "I4/mcm", "share_of_atoms": 0.381, "formation_energy_eV_per_atom": -0.547, "structure_is_by_analogy": true}, {"formula": "Co", "share_of_atoms": 0.079}, {"formula": "LaSb", "space_group": "Fm-3m", "share_of_atoms": 0.032, "formation_energy_eV_per_atom": -1.534, "structure_is_from": "the Materials Project"}], "energy_above_that_mixture_meV_per_atom": 57}, "structure": {"cell": {"a": 7.093, "b": 17.647, "c": 7.078}, "sites": [["La", "4c", 0, 0.0748, 0.25], ["La", "4c", 0, 0.4231, 0.25], ["La", "8d", 0.25, 0.25, 0], ["Co", "4c", 0, 0.2492, 0.25], ["In", "4c", 0, 0.8897, 0.25], ["Sb", "4c", 0, 0.6093, 0.25]], "relaxed_in": "r²SCAN", "before_relaxation": {"source": "a calculated one from the Alexandria database", "space_group": "Cmcm", "cell": {"a": 7.147, "b": 17.499, "c": 7.128}, "sites": [["La", "4c", 0, 0.0748, 0.25], ["La", "4c", 0, 0.4233, 0.25], ["La", "8d", 0.25, 0.25, 0], ["Co", "4c", 0, 0.2485, 0.25], ["In", "4c", 0, 0.8889, 0.25], ["Sb", "4c", 0, 0.6098, 0.25]]}}, "notes_on_the_results": {"notes": ["The formation energy is relative to double hcp La, ferromagnetic fcc Co (lower in r²SCAN than its usual form), tetragonal In and rhombohedral Sb.", "No lower state came from starting with parallel spins."]}, "run_times": {"relaxation_and_ground_state": ["The learned potential PET-OMat, first guess at the structure, which DFT may not use (14 atoms): 6 s on 4 vCPUs (AMD EPYC).", "r²SCAN single point, 4 runs (14 atoms): from 26 s (72 k-points, light settings) to 56 s (72 k-points, spin-polarised, light settings) on 4 vCPUs (Intel Xeon), summing to 2.9 min.", "r²SCAN single point (14 atoms, 200 k-points): 24 s on 16 vCPUs (Intel Xeon).", "r²SCAN relaxation (14 atoms, 120 k-points, 5 steps): 24 s on 16 vCPUs (Intel Xeon).", "r²SCAN single point with band energies (14 atoms, 120 k-points, bands at 114 k-points): 33 s on 16 vCPUs (Intel Xeon).", "r²SCAN single point with density of states (14 atoms, 48 k-points, 384-point k-mesh for the density of states): 27 s on 16 vCPUs (Intel Xeon).", "r²SCAN+SOC single point with density of states (14 atoms, 48 k-points, 384-point k-mesh for the density of states): 84 s on 16 vCPUs (Intel Xeon).", "Together these used 63 vCPU-minutes."]}}